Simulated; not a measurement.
{"subject": "A step of wet etching: the Si–Si bond of Si(SiH₃)F₂–SiH₃, attacked in water by OH⁻, with 1 further water molecule", "context": "The cluster is a free molecule that stands for one site of silicon, with no lattice to hold it. The etchant is met in TMAH, KOH and ammonia baths. Clusters and etchants are crossed systematically, so this needn't be a workable etch, and one step's rate isn't a film's etch rate.", "cluster_smiles": "F[Si:1](F)([SiH3])[SiH3:2]", "etchant_smiles": "[OH-:3]", "numbered_atoms": "1 is the centre, 2 leaves it, and 3 or an atom like it attacks. Protons on N, O, S and halogens are free to move, so the names are of the starting forms.", "total_charge": -1, "method": {"search": "A learned potential (OrbMol-v2), with a correction for the solvent that we fitted to DFT, searched at random for the complexes, intermediates and saddles, with protons passing directly or by way of the other molecules. It kept only paths on which the named etchant breaks the named bond, though a water may bind the centre too, and which leave the cluster's other bonds whole. So an attack by another of the molecules, on another bond or on a capping group may be faster. Most of that search ran on a quicker network that we taught to copy the potential, which then refined the lowest. All structures are closed shells, so no path by way of radicals, or of the solid's own electrons and holes, was searched.", "structures_and_vibrations": "B3LYP-D4 in PySCF, in a C-PCM continuum of water with SMD's radii (but at least 2 Å for metals), then converged the lowest candidates, followed each saddle downhill to both its ends by relaxations in short steps, and gave the vibrations, by differences of its forces. Its basis is def2-SVP on H to F, and def2-TZVP on heavier atoms without the main groups' f functions, with diffuse functions on N, chalcogens and halogens. Every structure, vibration and energy here is from DFT or beyond. ", "energies": "Final energies are single points by PySCF, in the def2-TZVPD basis with density fitting, in SMD's continuum of water at 25 °C, with SMD18's radii for Br and I and at least 2 Å for each metal. Elements past Kr have def2's scalar-relativistic core potentials, and there is no other relativity, no spin–orbit coupling and no counterpoise correction. The second continuum is C-PCM, with 1.2 times the van der Waals radii (1.32 Å for H, and at least 2.4 Å for metals) and no surface tensions. The values in a vacuum are on the same structures. There most ions with two or more negative charges don't bind their last electrons, which only the basis holds in. CCSD(T) is a composite estimate of its basis limit in a vacuum, with ωB97M-V's solvation energy added: Hartree–Fock in quadruple zeta, MP2's correlation extrapolated from triple and quadruple zeta (both by PySCF), and Psi4's DLPNO-CCSD(T) less its local MP2 in triple zeta, with its normal cut-offs, but for a tight one on pairs and looser ones on triples. The bases are jun-cc-pV(n+d)Z for H, B to F and Al to Cl, cc-pwCVnZ for the d block, and aug-cc-pwCVnZ less its highest diffuse shell for the heavier p block, with core potentials from Cu on. The d block's outer cores and the heavier p block's d shells are correlated, and other cores are frozen. On 14 small reactions of ours, the local approximation was 0.014 eV (0.6% of their mean size) from canonical CCSD(T) on average, and at most 0.04 eV (3%), and bound every complex a little too weakly.", "charges_and_bond_orders": "Charges, Wiberg's bond orders (both in intrinsic atomic orbitals) and frontier levels are ωB97M-V's in SMD. Atoms are numbered by their lines in that point's own structure, and angles are in degrees.", "free_energies": "A free energy adds to each method's energy the zero-point and thermal terms of a rigid rotor and harmonic oscillator, with Grimme's free-rotor entropy for soft modes, at 1 mol/L. Each state is the lowest arrangement that was found for it, with no symmetry number or entropy of conformers, so values are for one bond. Changes of conformer and of hydrogen bonds, the moves of protons away from an intermediate's centre or within the reactants' and products' complexes, and a metal's uptake of water are all taken to be fast.", "barriers_and_rates": "The barrier is the largest rise in free energy along the path, from the separate reactants, their complex, or any intermediate that is reached before that rise's top. B3LYP-D4, with estimated thermal terms, judges which minima off the path are so reached. But where such a minimum seemed deep enough to raise the barrier, and its way in lay within about 30 kJ/mol of that top, ωB97M-V at 25 °C settles it for all methods. Every method's barrier is along the path that is lowest by ωB97M-V, which needn't be its own lowest. Rates are Eyring's, with no tunnelling or recrossing. The continuum is that of pure water at 25 °C at every temperature, which is a rough stand-in for a hot or concentrated bath, and its own entropy is counted in the energy. Bringing molecules together costs a gas's entropy here, so a barrier from the separate reactants probably grows too fast with temperature, by roughly 15 kJ/mol in 100 K, and these rates give no reliable activation energy."}, "known_errors": "These calculations missed their check against measurements, in every method. On 31 measured rates of molecules in water, ωB97M-V's barriers are 13 kJ/mol (17%) off on average, which is over a hundredfold in rate. It orders 49 of 53 clearly different pairs of molecules' rates rightly, but its differences are about as far off as the measured ones are large. Against 19 etch rates of Si, Ge and their compounds, each taken as one site's barrier, it's 27 kJ/mol (30%) off, and orders only 16 of 21 clear pairs rightly, so it doesn't predict selectivities. Its 22 activation energies are 30 kJ/mol (51%) too low on average. No molecule tested an oxidation, fluoride's attack on Si, or any bond of Si or Ge but Si–O, and nothing tested HfO₂, ZrO₂, a low-k film or any III–V compound but AlN. For Si–Si and Si–H bonds, ωB97M-V's barriers are 4 kJ/mol (5%) off on average against five etch rates of silicon, in baths with no oxidant. The continuum alone hydrates a small ion too weakly, so with few waters the separate reactants lie too high, by tens of kJ/mol where there are none, and the levels above them are too low. The barrier can still be much higher, with so little water to carry a proton or hydrate the group that leaves. Water's own path also runs in such a bath, so a barrier above water's doesn't mean that this etchant slows the step. In our own tests, three new searches in place of the one, with an earlier and less thorough way of following them up, moved 102 barriers by 4 kJ/mol (6%) on average, 13 of them by over 10, and by at most 26. Converging and vibrating the structures again in a triple-zeta basis on every atom moved 21 smaller cases' barriers by 1.2 kJ/mol (1.4%) on average, and by at most 4. The forces leave out the grid's response. Adding it, on a finer grid, moved 34 structures' free energies by 0.3 kJ/mol on average (0.4% of a typical barrier), and by at most 3.", "separate_reactants": {"about": "The zero of every level is the cluster alone at 1 mol/L, and the etchant together with its waters at 1 mol/L, each in the continuum.", "cluster": {"centre": "Si2", "centre's_charge": 1.17, "centre's_neighbours": [{"atoms": "Si2–Si5", "group": "SiH₃, which leaves", "length_ang": 2.356, "bond_order": 0.94, "charge": 0.35}, {"atoms": "Si2–F1", "group": "F", "length_ang": 1.63, "bond_order": 0.62, "charge": -0.58, "hydrogen_bonds_accepted": 0, "angle_from_the_leaving_atom": 108}, {"atoms": "Si2–F3", "group": "F", "length_ang": 1.63, "bond_order": 0.62, "charge": -0.58, "hydrogen_bonds_accepted": 0, "angle_from_the_leaving_atom": 108}, {"atoms": "Si2–Si4", "group": "SiH₃", "length_ang": 2.356, "bond_order": 0.94, "charge": 0.35, "angle_from_the_leaving_atom": 120}], "highest_filled_eV": -9.652, "lowest_empty_eV": 0.825}, "etchant_with_its_waters": {"molecules": "OH⁻ + H₂O", "highest_filled_eV": -9.357}}, "mechanism": "associative: the centre takes a new group, and the bond breaks afterwards", "lowest_path_found": [{"point": "the reactants' complex", "molecules": "Si₃H₆F₂ + OH⁻ + H₂O", "free_energy_at_25_C_kJ_per_mol": {"ωB97M-V": 28.3, "PBE0-D3(BJ)": 29.4, "r²SCAN-D4": 26.9, "LC-ωPBE-D3(BJ)": 30.5, "CCSD(T)": 29.5, "ωB97M-V in C-PCM": 32.6}, "energy_without_thermal_terms_by_ωB97M-V_kJ_per_mol": -13.2, "centre": "Si2", "centre's_charge": 1.17, "centre's_neighbours": [{"atoms": "Si2–Si5", "group": "SiH₃, which leaves", "length_ang": 2.357, "bond_order": 0.94, "charge": 0.35}, {"atoms": "Si2–F1", "group": "F", "length_ang": 1.632, "bond_order": 0.62, "charge": -0.59, "hydrogen_bonds_accepted": 0, "angle_from_the_leaving_atom": 107}, {"atoms": "Si2–F3", "group": "F", "length_ang": 1.632, "bond_order": 0.62, "charge": -0.59, "hydrogen_bonds_accepted": 0, "angle_from_the_leaving_atom": 107}, {"atoms": "Si2–Si4", "group": "SiH₃", "length_ang": 2.356, "bond_order": 0.94, "charge": 0.35, "angle_from_the_leaving_atom": 124}], "imaginary_modes_counted_as_real_per_cm": ["36i"]}, {"point": "held point 1", "what": "No lower saddle was found for this part, in which Si2–O7 forms and H16 moves from O7 to O6. In its place this is the structure relaxed with Si2–O7 held apart, from which DFT falls to the bonded side when it's let go.", "force_left_on_that_bond_eV_per_ang": 0.14, "free_energy_at_25_C_kJ_per_mol": {"ωB97M-V": 26.5, "PBE0-D3(BJ)": 29.4, "r²SCAN-D4": 25.2, "LC-ωPBE-D3(BJ)": 29.4, "CCSD(T)": 29.6, "ωB97M-V in C-PCM": 27.3}, "energy_without_thermal_terms_by_ωB97M-V_kJ_per_mol": -19.2, "note": "By ωB97M-V, with the thermal terms, it lies under a neighbouring minimum, and so is no barrier from that side.", "centre": "Si2", "centre's_charge": 1.16, "centre's_neighbours": [{"atoms": "Si2–Si5", "group": "SiH₃, which leaves", "length_ang": 2.358, "bond_order": 0.94, "charge": 0.35}, {"atoms": "Si2–F1", "group": "F", "length_ang": 1.636, "bond_order": 0.61, "charge": -0.59, "hydrogen_bonds_accepted": 0, "angle_from_the_leaving_atom": 106}, {"atoms": "Si2–F3", "group": "F", "length_ang": 1.63, "bond_order": 0.62, "charge": -0.59, "hydrogen_bonds_accepted": 0, "angle_from_the_leaving_atom": 109}, {"atoms": "Si2–Si4", "group": "SiH₃", "length_ang": 2.358, "bond_order": 0.94, "charge": 0.35, "angle_from_the_leaving_atom": 122}, {"atoms": "Si2–O7", "group": "OH₂", "length_ang": 3.365, "bond_order": 0.03, "charge": -0.89, "hydrogen_bonds_accepted": 0, "angle_from_the_leaving_atom": 77}]}, {"point": "intermediate 1", "what": "an adduct", "molecules": "Si₃H₇OF₂⁻ + H₂O", "free_energy_at_25_C_kJ_per_mol": {"ωB97M-V": -86.2, "PBE0-D3(BJ)": -78.3, "r²SCAN-D4": -82.1, "LC-ωPBE-D3(BJ)": -83.1, "CCSD(T)": -78.6, "ωB97M-V in C-PCM": -101.9}, "energy_without_thermal_terms_by_ωB97M-V_kJ_per_mol": -140.7, "centre": "Si2", "centre's_charge": 1.2, "centre's_neighbours": [{"atoms": "Si2–Si5", "group": "SiH₃, which leaves", "length_ang": 2.358, "bond_order": 0.9, "charge": 0.29}, {"atoms": "Si2–F1", "group": "F", "length_ang": 1.733, "bond_order": 0.46, "charge": -0.67, "hydrogen_bonds_accepted": 0, "angle_from_the_leaving_atom": 94}, {"atoms": "Si2–F3", "group": "F", "length_ang": 1.849, "bond_order": 0.37, "charge": -0.65, "hydrogen_bonds_accepted": 1, "angle_from_the_leaving_atom": 86}, {"atoms": "Si2–Si4", "group": "SiH₃", "length_ang": 2.358, "bond_order": 0.9, "charge": 0.29, "angle_from_the_leaving_atom": 121}, {"atoms": "Si2–O6", "group": "OH", "length_ang": 1.69, "bond_order": 0.7, "charge": -0.92, "hydrogen_bonds_accepted": 0, "angle_from_the_leaving_atom": 119}]}, {"point": "saddle 1", "what": "Between the two ends of its descents, Si2–Si5 breaks and H14 moves from O6 to Si5.", "unstable_mode_per_cm": "75i", "that_mode_mostly_changes": ["Si2–Si5", "Si5–H14"], "free_energy_at_25_C_kJ_per_mol": {"ωB97M-V": -47.2, "PBE0-D3(BJ)": -38.9, "r²SCAN-D4": -41.7, "LC-ωPBE-D3(BJ)": -27.3, "CCSD(T)": -42.0, "ωB97M-V in C-PCM": -69.3}, "energy_without_thermal_terms_by_ωB97M-V_kJ_per_mol": -93.8, "centre": "Si2", "centre's_charge": 1.59, "centre's_neighbours": [{"atoms": "Si2–Si5", "group": "SiH₃, which leaves", "length_ang": 3.42, "bond_order": 0.14, "charge": -0.28}, {"atoms": "Si2–F1", "group": "F", "length_ang": 1.629, "bond_order": 0.6, "charge": -0.6, "hydrogen_bonds_accepted": 0, "angle_from_the_leaving_atom": 174}, {"atoms": "Si2–F3", "group": "F", "length_ang": 1.62, "bond_order": 0.61, "charge": -0.59, "hydrogen_bonds_accepted": 0, "angle_from_the_leaving_atom": 83}, {"atoms": "Si2–Si4", "group": "SiH₃", "length_ang": 2.325, "bond_order": 0.93, "charge": 0.32, "angle_from_the_leaving_atom": 74}, {"atoms": "Si2–O6", "group": "OH", "length_ang": 1.642, "bond_order": 0.74, "charge": -0.89, "hydrogen_bonds_accepted": 1, "angle_from_the_leaving_atom": 74}], "other_changing_bonds": [{"atoms": "Si5–H14", "length_ang": 2.54, "bond_order": 0.08}], "other_imaginary_modes_counted_as_real_per_cm": ["12i"]}, {"point": "the products' complex", "molecules": "Si₂H₅O₂F₂⁻ + SiH₄", "free_energy_at_25_C_kJ_per_mol": {"ωB97M-V": -197.5, "PBE0-D3(BJ)": -168.3, "r²SCAN-D4": -186.6, "LC-ωPBE-D3(BJ)": -182.5, "CCSD(T)": -188.2, "ωB97M-V in C-PCM": -214.4}, "energy_without_thermal_terms_by_ωB97M-V_kJ_per_mol": -253.7, "centre": "Si2", "centre's_charge": 1.62, "centre's_neighbours": [{"atoms": "Si2–Si5", "group": "SiH₄, which leaves", "length_ang": 4.231, "bond_order": 0, "charge": 0.58}, {"atoms": "Si2–F1", "group": "F", "length_ang": 1.76, "bond_order": 0.45, "charge": -0.67, "hydrogen_bonds_accepted": 0}, {"atoms": "Si2–F3", "group": "F", "length_ang": 1.73, "bond_order": 0.46, "charge": -0.67, "hydrogen_bonds_accepted": 0}, {"atoms": "Si2–Si4", "group": "SiH₃", "length_ang": 2.354, "bond_order": 0.86, "charge": 0.23}, {"atoms": "Si2–O6", "group": "OH", "length_ang": 1.687, "bond_order": 0.69, "charge": -0.93, "hydrogen_bonds_accepted": 0}, {"atoms": "Si2–O7", "group": "OH", "length_ang": 1.686, "bond_order": 0.69, "charge": -0.92, "hydrogen_bonds_accepted": 0}]}], "barrier": {"at_25_C_kJ_per_mol": {"ωB97M-V": 39.0, "PBE0-D3(BJ)": 39.4, "r²SCAN-D4": 40.3, "LC-ωPBE-D3(BJ)": 55.8, "CCSD(T)": 36.6, "ωB97M-V in C-PCM": 32.6}, "range_over_the_methods_kJ_per_mol": 23.2, "that_range_as_percent_of_ωB97M-V's_barrier": 59, "by_ωB97M-V_it_runs": "from intermediate 1 to saddle 1", "its_parts_by_ωB97M-V_kJ_per_mol": {"energy_in_a_vacuum": 32.2, "the_continuum": 14.6, "zero_point_energy": -5.6, "thermal_enthalpy": -0.4, "minus_T_times_entropy": -1.8}, "the_same_rise_by_the_structures'_B3LYP-D4_kJ_per_mol": 48.3}, "rates": [{"celsius": 25, "barrier_by_ωB97M-V_kJ_per_mol": 39.0, "log10_of_the_rate_per_second_with_1_mol_per_L_of_etchant": {"ωB97M-V": 6.0, "PBE0-D3(BJ)": 5.9, "r²SCAN-D4": 5.7, "LC-ωPBE-D3(BJ)": 3.0, "CCSD(T)": 6.4, "ωB97M-V in C-PCM": 7.1}}, {"celsius": 80, "barrier_by_ωB97M-V_kJ_per_mol": 38.7, "log10_of_the_rate_per_second_with_1_mol_per_L_of_etchant": {"ωB97M-V": 7.1, "PBE0-D3(BJ)": 7.1, "r²SCAN-D4": 7.0, "LC-ωPBE-D3(BJ)": 4.7, "CCSD(T)": 7.3, "ωB97M-V in C-PCM": 7.1}}], "another_path": {"mechanism": "associative: the centre takes a new group, and the bond breaks afterwards", "points": ["the reactants' complex", "held point 1", "intermediate 1", {"point": "saddle 2", "what": "Between the two ends of its descents, Si2–Si5 breaks.", "unstable_mode_per_cm": "149i", "that_mode_mostly_changes": ["Si2–Si5"], "free_energy_at_25_C_kJ_per_mol": {"ωB97M-V": -43.7, "PBE0-D3(BJ)": -37.8, "r²SCAN-D4": -42.8, "LC-ωPBE-D3(BJ)": -24.9, "CCSD(T)": -34.6, "ωB97M-V in C-PCM": -65.1}, "energy_without_thermal_terms_by_ωB97M-V_kJ_per_mol": -97.1, "centre": "Si2", "centre's_charge": 1.54, "centre's_neighbours": [{"atoms": "Si2–Si5", "group": "SiH₃, which leaves", "length_ang": 3.142, "bond_order": 0.25, "charge": -0.23}, {"atoms": "Si2–F1", "group": "F", "length_ang": 1.631, "bond_order": 0.59, "charge": -0.59, "hydrogen_bonds_accepted": 0, "angle_from_the_leaving_atom": 73}, {"atoms": "Si2–F3", "group": "F", "length_ang": 1.655, "bond_order": 0.56, "charge": -0.62, "hydrogen_bonds_accepted": 0, "angle_from_the_leaving_atom": 167}, {"atoms": "Si2–Si4", "group": "SiH₃", "length_ang": 2.321, "bond_order": 0.93, "charge": 0.31, "angle_from_the_leaving_atom": 77}, {"atoms": "Si2–O6", "group": "OH", "length_ang": 1.634, "bond_order": 0.79, "charge": -0.93, "hydrogen_bonds_accepted": 0, "angle_from_the_leaving_atom": 91}]}, {"point": "intermediate 2", "what": "an intermediate with the bond broken and a new group on the centre", "molecules": "Si₂H₄OF₂ + SiH₃⁻ + H₂O", "free_energy_at_25_C_kJ_per_mol": {"ωB97M-V": -56.0, "PBE0-D3(BJ)": -48.4, "r²SCAN-D4": -54.7, "LC-ωPBE-D3(BJ)": -35.7, "CCSD(T)": -48.8, "ωB97M-V in C-PCM": -78.1}, "energy_without_thermal_terms_by_ωB97M-V_kJ_per_mol": -104.3, "centre": "Si2", "centre's_charge": 1.64, "centre's_neighbours": [{"atoms": "Si2–Si5", "group": "SiH₃, which leaves", "length_ang": 4.12, "bond_order": 0, "charge": -0.29}, {"atoms": "Si2–F1", "group": "F", "length_ang": 1.618, "bond_order": 0.61, "charge": -0.59, "hydrogen_bonds_accepted": 0, "angle_from_the_leaving_atom": 69}, {"atoms": "Si2–F3", "group": "F", "length_ang": 1.62, "bond_order": 0.62, "charge": -0.59, "hydrogen_bonds_accepted": 0, "angle_from_the_leaving_atom": 168}, {"atoms": "Si2–Si4", "group": "SiH₃", "length_ang": 2.338, "bond_order": 0.92, "charge": 0.31, "angle_from_the_leaving_atom": 69}, {"atoms": "Si2–O6", "group": "OH", "length_ang": 1.61, "bond_order": 0.83, "charge": -0.94, "hydrogen_bonds_accepted": 0, "angle_from_the_leaving_atom": 86}]}, {"point": "saddle 3", "what": "Between the two ends of its descents, H14 moves from O6 to Si5.", "unstable_mode_per_cm": "787i", "that_mode_mostly_changes": ["Si5–H14", "O6–H14"], "free_energy_at_25_C_kJ_per_mol": {"ωB97M-V": -58.9, "PBE0-D3(BJ)": -54.2, "r²SCAN-D4": -64.1, "LC-ωPBE-D3(BJ)": -44.2, "CCSD(T)": -52.7, "ωB97M-V in C-PCM": -76.0}, "energy_without_thermal_terms_by_ωB97M-V_kJ_per_mol": -92.5, "note": "By ωB97M-V, with the thermal terms, it lies under a neighbouring minimum, and so is no barrier from that side.", "centre": "Si2", "centre's_charge": 1.62, "centre's_neighbours": [{"atoms": "Si2–Si5", "group": "SiH₃, which leaves", "length_ang": 4.042, "bond_order": 0, "charge": -0.1}, {"atoms": "Si2–F1", "group": "F", "length_ang": 1.627, "bond_order": 0.61, "charge": -0.59, "hydrogen_bonds_accepted": 0, "angle_from_the_leaving_atom": 136}, {"atoms": "Si2–F3", "group": "F", "length_ang": 1.626, "bond_order": 0.6, "charge": -0.59, "hydrogen_bonds_accepted": 0, "angle_from_the_leaving_atom": 120}, {"atoms": "Si2–Si4", "group": "SiH₃", "length_ang": 2.336, "bond_order": 0.91, "charge": 0.28, "angle_from_the_leaving_atom": 73}, {"atoms": "Si2–O6", "group": "OH", "length_ang": 1.597, "bond_order": 0.9, "charge": -0.99, "hydrogen_bonds_accepted": 0, "angle_from_the_leaving_atom": 44}], "other_changing_bonds": [{"atoms": "Si5–H14", "length_ang": 1.938, "bond_order": 0.44}, {"atoms": "O6–H14", "length_ang": 1.153, "bond_order": 0.47}]}, "the products' complex"], "barrier_at_25_C_kJ_per_mol": {"ωB97M-V": 42.5, "PBE0-D3(BJ)": 40.6, "r²SCAN-D4": 39.2, "LC-ωPBE-D3(BJ)": 58.3, "CCSD(T)": 44.0, "ωB97M-V in C-PCM": 36.7}}, "net_reaction": {"about": "That bond's reaction with the neutral reagent, between separate molecules in the continuum with no explicit water, each at 1 mol/L but for water, which is pure. Against eight measured equilibria, ωB97M-V's net reactions are 28 kJ/mol (109%) too favourable for the four in which HF replaces a borate's OH, and 6 (47%) off on average for the rest.", "smiles": "F[Si](F)([SiH3])[SiH3] + O >> O[Si](F)(F)[SiH3] + [SiH4]", "free_energy_at_25_C_kJ_per_mol": {"ωB97M-V": -133.8, "PBE0-D3(BJ)": -112.8, "r²SCAN-D4": -127.5, "LC-ωPBE-D3(BJ)": -120.1, "CCSD(T)": -129.5, "ωB97M-V in C-PCM": -138.4}, "energy_without_thermal_terms_by_ωB97M-V_kJ_per_mol": -118.2}, "starts_in_the_search": 8141, "series": ["Si–SiH₃, with F or SiH₃ on the centre, in which what changes is the number of SiH₃ groups on the centre", "Si(SiH₃)–SiH₃, with H or F on the centre, in which what changes is the number of F groups on the centre", "Si(SiH₃)–SiH₃, with OH or F on the centre, in which what changes is the number of F groups on the centre", "MF₂ with two M′H₃ groups, one of which leaves, in which what changes is the elements M and M′", "Si(SiH₃)F₂–SiH₃ with each etchant"], "structures_ang": {"the separate cluster": ["F 0.910 0.989 1.767", "Si 0.670 0.075 0.439", "F 2.112 -0.649 0.212", "Si 0.292 1.518 -1.384", "Si -0.909 -1.588 0.980", "H 1.452 2.432 -1.536", "H -0.944 2.298 -1.127", "H 0.124 0.700 -2.611", "H -2.196 -0.929 1.316", "H -0.420 -2.374 2.141", "H -1.090 -2.474 -0.197"], "the reactants' complex": ["F -2.741 -1.713 0.378", "Si -1.830 -0.540 -0.299", "F -2.913 0.313 -1.174", "Si -1.105 0.871 1.442", "Si -0.377 -1.584 -1.833", "O 2.843 1.940 1.135", "O 2.366 -0.400 0.275", "H -0.310 1.985 0.871", "H -2.314 1.412 2.116", "H -0.289 0.101 2.411", "H 0.395 -2.650 -1.152", "H 0.537 -0.576 -2.423", "H -1.216 -2.182 -2.905", "H 2.005 2.423 1.093", "H 2.323 -0.390 -0.692", "H 2.627 0.988 0.756"], "held point 1": ["F -1.372 0.810 2.684", "Si -1.049 0.153 1.221", "F -2.458 -0.580 0.851", "Si -0.700 1.948 -0.267", "Si 0.584 -1.505 1.600", "O 2.151 -0.545 -1.875", "O -0.349 -0.922 -1.890", "H -0.944 3.216 0.471", "H -1.644 1.867 -1.408", "H 0.701 1.937 -0.751", "H 0.528 -2.555 0.556", "H 1.923 -0.867 1.612", "H 0.320 -2.113 2.931", "H 2.337 0.209 -1.297", "H -0.714 -0.315 -2.549", "H 0.688 -0.737 -1.886"], "intermediate 1": ["F 2.622 0.223 0.194", "Si 1.048 -0.271 -0.334", "F -0.624 -0.813 -0.905", "Si 0.424 1.891 -1.036", "Si 0.410 -1.114 1.774", "O 1.742 -1.326 -1.457", "O -3.055 -0.023 -0.021", "H 1.528 2.895 -1.015", "H -0.125 1.882 -2.424", "H -0.658 2.437 -0.164", "H -0.032 -2.537 1.673", "H -0.758 -0.356 2.314", "H 1.469 -1.065 2.824", "H -2.168 -0.303 -0.335", "H 1.077 -1.808 -1.970", "H -2.900 0.287 0.884"], "saddle 1": ["F 0.477 -0.800 -2.551", "Si -0.252 -0.326 -1.173", "F -1.798 -0.671 -1.508", "Si 0.124 1.951 -0.893", "Si -1.538 0.496 1.887", "O 0.375 -1.409 -0.109", "O 2.665 -3.003 -0.387", "H -1.127 2.636 -0.493", "H 1.173 2.133 0.138", "H 0.602 2.557 -2.170", "H -1.962 -0.304 3.116", "H -1.154 1.783 2.607", "H -2.931 0.921 1.436", "H 0.057 -1.148 0.791", "H 3.414 -2.389 -0.407", "H 1.878 -2.427 -0.283"], "the products' complex": ["F -0.570 -1.262 0.363", "Si -1.472 -0.045 -0.533", "F -2.356 1.158 -1.409", "Si 0.334 0.322 -1.997", "Si 1.967 0.082 1.928", "O -2.658 -1.177 -0.925", "O -1.677 0.867 0.871", "H -0.088 0.126 -3.418", "H 0.828 1.729 -1.917", "H 1.524 -0.553 -1.793", "H 2.336 -1.273 1.457", "H 0.768 0.014 2.798", "H 1.702 0.971 0.774", "H -2.467 -2.054 -0.562", "H -1.269 0.455 1.647", "H 3.097 0.642 2.715"], "saddle 2": ["F -1.890 -1.625 -0.317", "Si -0.261 -1.602 -0.222", "F -0.070 -3.244 -0.286", "Si 0.721 -1.005 1.794", "Si -1.251 1.355 0.172", "O 0.451 -1.220 -1.641", "O 1.586 1.248 -1.745", "H 1.745 0.034 1.522", "H 1.410 -2.150 2.472", "H -0.298 -0.485 2.736", "H -2.229 1.584 -0.971", "H -2.245 1.258 1.315", "H -0.824 2.806 0.377", "H 0.811 -0.307 -1.768", "H 1.046 1.518 -0.975", "H 1.299 1.836 -2.462"], "intermediate 2": ["F 2.115 0.666 -1.100", "Si 0.758 0.097 -1.773", "F 1.044 0.332 -3.351", "Si -1.112 1.357 -1.157", "Si 0.393 0.259 2.328", "O 0.671 -1.502 -1.604", "O -0.080 -2.547 0.660", "H -0.709 2.744 -0.825", "H -1.807 0.723 -0.014", "H -2.023 1.384 -2.332", "H -0.753 0.831 3.162", "H 0.623 1.503 1.473", "H 1.509 0.524 3.339", "H 0.356 -1.929 -0.740", "H -1.037 -2.713 0.679", "H 0.051 -1.730 1.253"], "saddle 3": ["F -2.737 -0.494 -2.121", "Si -1.780 -0.223 -0.834", "F -2.882 0.136 0.306", "Si -0.459 1.653 -1.275", "Si 2.003 -1.195 0.209", "O -0.992 -1.560 -0.457", "O -0.319 0.406 2.598", "H 0.382 1.373 -2.466", "H 0.416 1.942 -0.113", "H -1.321 2.832 -1.552", "H 2.849 -0.377 -0.745", "H 2.936 -2.358 0.472", "H 2.238 -0.397 1.485", "H 0.133 -1.467 -0.221", "H -0.937 -0.341 2.576", "H 0.471 0.071 2.138"]}, "run_times": ["search by a learned potential (OrbMol-v2) plus a model of solvation, 2 runs (11 to 16 atoms): 17 to 945 s each on 16 vCPUs (AMD EPYC).", "convergence of saddles, with the descents to their ends, by B3LYP-D4 in C-PCM water, in PySCF, 4 runs (16 atoms): 377 to 515 s each on 4 vCPUs (AMD EPYC).", "relaxation of the lowest candidates by B3LYP-D4 in C-PCM water, in PySCF, 9 runs (3 to 16 atoms): 15 to 820 s each on 4 vCPUs (AMD EPYC).", "vibrations by B3LYP-D4 in C-PCM water, in PySCF, 8 runs (16 atoms): 146 to 222 s each on 16 vCPUs (AMD EPYC, Intel Xeon).", "vibrations by B3LYP-D4 in C-PCM water, in PySCF, 5 runs (3 to 11 atoms): 7 to 132 s each on 4 vCPUs (AMD EPYC).", "search by a learned potential (OrbMol-v2) plus a model of solvation, 4 runs (3 to 9 atoms): 10 to 234 s each on 4 vCPUs (AMD EPYC).", "def2-TZVPD single points in PySCF, in four functionals in SMD water, and in ωB97M-V also in C-PCM and a vacuum, 13 runs (3 to 16 atoms): 18 to 313 s each on 4 vCPUs (AMD EPYC)."]}